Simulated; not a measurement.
{"formula": "InGa3N4", "space_group": "P-43m", "property": "lattice thermal conductivity", "of": {"temperature_K": 600}, "method": {"name": "the phonons' Boltzmann equation with three-phonon, four-phonon and isotope scattering, and wave-like tunnelling between branches, on forces from r²SCAN", "program": "The DFT code, phono3py 4.13 and FourPhonon 1.3, with our own scripts for the force constants", "known_error": "In our test of r²SCAN near 300 K on 44 crystals that are bonded in three dimensions, it lay typically 13% above single crystals' measured values and 50% above polycrystals', and one in ten was off by a factor of 2."}, "notes": ["In and Ga are ordered here on sites with like surroundings, over which a real sample may mix them at random. The conductivity is the ordered model's. Scattering by disorder is left out, so the disordered alloy's may be several times lower, above all where it mixes unlike masses.", "The conductivity is a mean over directions, for the perfect lattice as it is at 0 K, whether or not that survives to this temperature.", "The force constants were fitted to the forces in 78 randomly displaced supercells, with Born charges found by perturbation theory with r²SCAN.", "The strongest bonds set the cubic forces' share, which says little of a loosely held atom.", "The carriers' medians are weighted by the heat that each mode carries, and that of the free path needn't be the product of the other two. These medians follow whichever modes still carry the heat, so more scattering can raise them.", "Branches are counted from the lowest at each wavevector.", "The phonons' mesh has 1,331 wavevectors, and a listed mode's share of the heat is that of all its equivalent wavevectors together. The modes nearest Γ also stand for the longer waves that the mesh misses, so their shares, and those of the lowest frequencies, depend on the mesh.", "Tunnelling between branches is in the conductivity, and is left out of the shares of the heat and of the medians.", "The grains' walls are taken to scatter every phonon.", "Wavevectors q are in the reciprocal axes of the conventional cell.", "The remaining notes are on the crystal's structure and ground state.", "The gap in r²SCAN is typically 20 to 30% too narrow, by our tests."], "values": {"conductivity_W_per_m_K": 40, "isotopically_pure_conductivity_W_per_m_K": 43, "conductivity_in_100_nm_grains_W_per_m_K": 20, "frequency_below_which_heat_is_carried_in_100_nm_grains_cm-1": {"50%": 147, "90%": 236}, "percent_of_heat_by_the_lowest_three_branches_in_100_nm_grains": 49, "lattice_thermal_diffusivity_mm2_per_s": 13, "isochoric_heat_capacity_MJ_per_m3_K": 3.06, "heat_carriers": {"median_free_path_nm": 79, "median_speed_km_per_s": 3.4, "median_lifetime_ps": 21, "percent_of_heat_capacity_that_carries_half_the_heat": 2.1}, "frequency_below_which_heat_is_carried_cm-1": {"50%": 97, "90%": 204}, "percent_of_heat_by_frequency_cm-1": {"0 to 50": 18, "50 to 75": 16, "75 to 100": 17, "100 to 125": 11, "125 to 150": 6, "150 to 175": 8, "175 to 200": 12, "200 to 225": 6, "225 to 250": 2, "over 250": 4}, "percent_of_heat_by_branch": {"1": 23, "2": 19, "3": 24, "4": 1, "5": 3, "6": 7, "7 to 24": 23}, "modes_that_carry_the_most_heat": [{"branch": 3, "at": "q = (1/11, 1/11, 0)", "equivalent_wavevectors": 12, "frequency_cm-1": 65, "speed_km_per_s": 6.8, "lifetime_ps": 82, "percent_of_heat": 5.6}, {"branch": 3, "at": "q = (1/11, 0, 0)", "equivalent_wavevectors": 6, "frequency_cm-1": 41, "speed_km_per_s": 6.2, "lifetime_ps": 130, "percent_of_heat": 4.3}, {"branch": 3, "at": "q = (2/11, 1/11, 0)", "equivalent_wavevectors": 24, "frequency_cm-1": 97, "speed_km_per_s": 6.2, "lifetime_ps": 40, "percent_of_heat": 3.6}, {"branch": 1, "at": "q = (1/11, 0, 0)", "equivalent_wavevectors": 6, "frequency_cm-1": 29, "speed_km_per_s": 4.3, "lifetime_ps": 210, "percent_of_heat": 3.4}, {"branch": 2, "at": "q = (1/11, 0, 0)", "equivalent_wavevectors": 6, "frequency_cm-1": 29, "speed_km_per_s": 4.3, "lifetime_ps": 210, "percent_of_heat": 3.4}, {"branch": 1, "at": "q = (2/11, 1/11, 0)", "equivalent_wavevectors": 24, "frequency_cm-1": 49, "speed_km_per_s": 4.1, "lifetime_ps": 61, "percent_of_heat": 2.5}, {"branch": 3, "at": "q = (2/11, 1/11, 1/11)", "equivalent_wavevectors": 24, "frequency_cm-1": 112, "speed_km_per_s": 6.3, "lifetime_ps": 23, "percent_of_heat": 2.1}, {"branch": 2, "at": "q = (1/11, 1/11, 0)", "equivalent_wavevectors": 12, "frequency_cm-1": 44, "speed_km_per_s": 4.5, "lifetime_ps": 57, "percent_of_heat": 1.7}], "heat_capacity_weighted_anharmonic_linewidth_percent_of_frequency": 0.59, "cubic_forces_at_classical_thermal_displacements_percent_of_harmonic": 20, "four_phonon_percent_of_heat_carrying_phonons_scattering": 12, "tunnelling_percent_of_conductivity": 1}, "structure": {"cell": {"a": 4.623}, "sites": [["In", "1a", 0, 0, 0], ["Ga", "3c", 0, 0.5, 0.5], ["N", "4e", 0.2645, 0.2645, 0.2645]], "relaxed_in": "r²SCAN", "starting_structure": "a calculated one from the Alexandria database"}, "ground_state": {"method": "r²SCAN", "program": "dft", "energy_above_hull_meV_per_atom": 55, "magnetic_order": "none"}, "notes_on_the_results": {"notes": ["The conductivity would be 17% higher without four-phonon scattering, and 2% lower in the relaxation-time approximation.", "Our own correction for the longest sound waves, which phono3py's mesh samples poorly, gives 9% of the conductivity.", "By the fitted force constants, the lowest optical mode at Γ is 153 cm⁻¹, with 52% of its kinetic energy on In and 41% on Ga; and the lowest mode of the waves that double the cell, at R, is 103 cm⁻¹, with 75% of its kinetic energy on In and 17% on Ga.", "A separate calculation of its harmonic spectrum, by frozen waves, found no imaginary mode at its own wavevectors."]}, "run_times": {"this_property": ["Drawing of randomly displaced supercells: 1 s on 4 vCPUs (AMD EPYC).", "r²SCAN single point, 24 runs: from 7 s (40 atoms, 16 k-points) to 12 s (24 atoms, 60 k-points) on 16 vCPUs (AMD EPYC), summing to 3.9 min.", "r²SCAN single point, 58 runs: from 12 s (24 atoms, 24 k-points) to 48 s (40 atoms, 12 k-points) on 4 vCPUs, summing to 20 min.", "r²SCAN DFPT permittivity and Born charges with their ground state (8 atoms, 256 k-points, further k-points of its own for the field's response): 35 s on 4 vCPUs (AMD EPYC).", "phono3py and FourPhonon, phonon Boltzmann transport with three-phonon scattering and randomly sampled four-phonon processes, after a fit of force constants to given forces (8 atoms, 1,331 three-phonon q-points): 63 s on 16 vCPUs (AMD EPYC).", "Together these used 2.7 vCPU-hours."]}}